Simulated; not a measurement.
{"formula": "PdCu4Zn4", "space_group": "I4/mmm", "property": "plasma frequency and Fermi velocity", "method": {"name": "r²SCAN", "program": "The DFT code and BoltzTraP2 26.3.1", "known_error": "In our tests on 28 metals, its plasma frequencies missed the measured ones by 13% in the median and were mostly too high, most of all in the magnets Fe and FeSn, at 1.7 and 2.6 times the measured."}, "notes": ["BoltzTraP2 interpolated the bands from 457 irreducible k-points. The sums over the Fermi surface are at 300 K, without spin–orbit coupling. The plasma frequency is Drude's, unscreened. All electrons are taken to have one mean free path λ, which isn't calculated. Correlations that make electrons heavier are left out."], "values": {"plasma_frequency_eV": 8.06, "rms_fermi_velocity_1e5_m_per_s": 10.4, "resistivity_times_mean_free_path_1e-16_ohm_m2": 8.2, "lowest_plasma_frequency_eV": 7.96, "highest_plasma_frequency_eV": 8.27, "resistivity_times_mean_free_path_along_best_axis_1e-16_ohm_m2": 8.03, "resistivity_times_mean_free_path_along_worst_axis_1e-16_ohm_m2": 8.28}, "structure": {"cell": {"a": 7.924, "c": 3.654}, "sites": [["Pd", "2a", 0, 0, 0], ["Cu", "8i", 0.3401, 0, 0], ["Zn", "8h", 0.3306, 0.3306, 0]], "relaxed_in": "r²SCAN", "starting_structure": "a calculated one from the Alexandria database"}, "ground_state": {"method": "r²SCAN", "program": "dft", "energy_above_hull_meV_per_atom": 35, "magnetic_order": "none"}, "notes_on_the_results": {"notes": ["The plasma frequency is 7.96 eV in the ab plane and 8.27 along c, with a root mean square of 8.06. On their own k-mesh, these sums have 0.29 states per eV and atom at the Fermi level.", "The resistivity times λ is 8.28 × 10⁻¹⁶ Ω m² in the ab plane and 8.03 along c, with a harmonic mean of 8.20."]}, "run_times": {"this_property": ["r²SCAN single point with band energies (9 atoms, 375 k-points, bands at 78 k-points): 18 s on 4 vCPUs (Intel Xeon).", "r²SCAN single point with band energies, 4 runs (9 atoms, 375 k-points): from 11 s (bands at 210 k-points) to 15 s (bands at 457 k-points) on 16 vCPUs (AMD EPYC), summing to 53 s.", "BoltzTraP2, band interpolation and Boltzmann transport, 3 runs (9 atoms, 5 bands): from 8 s (457 irreducible k-points) to 15 s (210 irreducible k-points) on 4 vCPUs (AMD EPYC), summing to 36 s.", "Together these used 18 vCPU-minutes."]}}